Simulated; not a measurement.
{"step": "cyclo[C(CH2)CHCHCHCH]* + O* → cyclo[C(CH)CHCHCHCH]* + OH*", "face": "Rh(211)", "about": "Part of a network of reactions for the thermal atomic layer deposition of Rh on itself. The slab was cut from the crystal at rev-vdW-DF2's lattice (a = 3.811 Å), and is 8.4 Å thick, with its lowest 50% of atoms held. It has (111) terraces three atoms wide, between (100) steps. In rev-vdW-DF2's tests of this slab with Cl, CO and an adatom, a finer k-mesh than the energies' moved an energy of adsorption by up to 0.02 eV (1.3%), a wider cell (where the site was the same) by 0.006 eV (0.4%), and more held layers by 0.03 eV (1.7%), where the percentages are of those energies' mean size. The clean slab has no moment in rev-vdW-DF2, but r²SCAN+rVV10 has a magnetic state that is 2 meV an atom lower, which isn't used.", "method": "Plane-wave PAW DFT in our DFT code. rev-vdW-DF2 made the structures and vibrations, from starts that learned potentials proposed, and r²SCAN+rVV10, optB88-vdW and RPBE are single points on those structures. optB88-vdW is close kin to rev-vdW-DF2, so their agreement shows little, and RPBE has no dispersion, so it binds large fragments too weakly. A star marks what is adsorbed. Each fragment is alone in its cell on a clean face, where a film that grows is crowded and rough. Energies are electronic, with no zero-point energy unless they say so. The slab is Rh72, with its lowest 36 atoms held, in a cell of 1.07 nm² by 25 Å, with a dipole correction. Its k-mesh is 2×2 shifted for structures and 3×3 for energies, which are extrapolated from a Gaussian smearing of 0.2 eV. Each energy had a search for lower electronic states. rev-vdW-DF2's also tested for a magnet, and the other methods have spin only where it found one. Wavenumbers are with the slab held still, so by the reduced mass the stretch of a bond to one of its atoms is too low, by up to about half where that atom is much the lighter. Reactants and products are each at their lowest found, and apart, from runs that aren't among those timed here. Atoms count as bonded within 1.22 times the sum of their covalent radii plus 0.1 Å, and hollows of different stacking aren't told apart.", "search": "The learned potential PET-MAD began 18 scans and 40 guesses with the bonds half made, and refined the lowest, which it also tried at 24 other places. Another learned potential climbed from 32 copies of the lowest tops. DFT tried 2 of the lowest paths, and a lower one may exist. Moves between sites and conformers are taken to be faster than the step. One calculator jumped between all these structures, which is the likely cause of any warning on its trajectory's energy.", "known_errors": ["Against 15 barriers of small molecules on Ru, Rh, Ir and NiAl, derived from measurements (three are those of functionals that match molecular beams, one of them RPBE), the mean absolute error was 0.41 eV (46% of the mean size) in rev-vdW-DF2, 0.50 (55%) in r²SCAN+rVV10, 0.35 (39%) in optB88-vdW and 0.16 (18%) in RPBE. On average rev-vdW-DF2 put the 7 from the gas 0.56 eV (77%) too low, the 5 splittings on the surface 0.29 eV (31%) too low and the 3 recombinations 0.28 eV (22%) too high. In rev-vdW-DF2, 29 differences between them of over 0.2 eV (0.87 on average) were 58% off, and 86% had the right sign. So rev-vdW-DF2 missed our pass mark (0.2 eV and 25%, with differences under 50% off and 85% right in sign). RPBE met it. Trends between faces are barely tested. No measured case had a halogen, a precursor or a large ligand, or was on Mo or a silicide.", "A random 162 steps were searched again on PET-MAD alone, about three times as hard and from another seed. In rev-vdW-DF2 its top was over 0.1 eV lower (about 14% of a typical barrier) in 24, and that much higher in 11. Only 10 of the lower ones were converged saddles that lead to the products, and those were at most 0.5 eV lower.", "As a test of the program alone, VASP made r²SCAN+rVV10 single points on the same structures for 1099 steps of smaller fragments without spin. Its barriers differed from our DFT code's by a mean 0.004 eV (0.6% of their mean size), and by at most 0.03."], "outcome": "The top is a saddle that was converged on DFT's forces, with a negative curvature along its mode. DFT relaxations from its two sides gave the structures before and after it. Those could stop at 0.05 eV/Å, so either may be a shelf and no true minimum.", "top_above_the_reactants_eV": {"rev-vdW-DF2": 1.22, "r²SCAN+rVV10": 1.24, "optB88-vdW": 1.28, "RPBE": 1.37, "range": "0.15 eV, 12% of their mean size (0.06 eV without RPBE)"}, "reaction_energy_eV": {"rev-vdW-DF2": 0.2, "r²SCAN+rVV10": 0.1, "optB88-vdW": 0.31, "RPBE": 0.33, "range": "0.23 eV, 98% of their mean size (0.21 eV without RPBE)", "signs": "agree"}, "rates": {"about": "By transition-state theory, at kT/h over the highest in free energy of the top and the two sides, with no tunnelling, diffusion or count of equivalent paths. Where two fragments meet, a constant is per site, and is to be multiplied by both coverages. The adsorbate's atoms vibrate harmonically on a rigid slab, with imaginary modes and those under 50 cm⁻¹ raised to that, which understates the entropy of what is loosely bound.", "°C": [200, 300, 400], "forward": {"rev-vdW-DF2_zero_point_change_to_the_top_eV": -0.17, "rev-vdW-DF2_prefactor_over_the_top_at_300_°C_per_s": "4.1e+12", "log10_rate_constant_per_s": {"rev-vdW-DF2": [1.3, 3.3, 4.8], "r²SCAN+rVV10": [1.1, 3.1, 4.6], "optB88-vdW": [0.7, 2.9, 4.3], "RPBE": [-0.3, 2.0, 3.6], "range": [1.6, 1.3, 1.2], "range_without_RPBE": [0.6, 0.4, 0.5]}}, "backward": {"rev-vdW-DF2_zero_point_change_to_the_top_eV": -0.11, "rev-vdW-DF2_prefactor_over_the_top_at_300_°C_per_s": "4.2e+12", "log10_rate_constant_per_s": {"rev-vdW-DF2": [3.0, 4.7, 5.9], "r²SCAN+rVV10": [1.6, 3.6, 4.9], "optB88-vdW": [3.6, 5.2, 6.3], "RPBE": [2.7, 4.5, 5.7], "range": [2.0, 1.6, 1.4], "range_without_RPBE": [2.0, 1.6, 1.4]}}}, "in_rev-vdW-DF2": {"apart": {"cyclo[C(CH2)CHCHCHCH]*": "C to 1 Rh (×5)", "O*": "O to 2 Rh", "cyclo[C(CH)CHCHCHCH]*": "C to 3 Rh; C to 1 Rh (×5)", "OH*": "O to 2 Rh"}, "along_the_path": {"before": {"eV_against_the_top_on_the_structures_mesh": -1.29, "parting_C1–H2_Å": 1.09, "forming_H2–O13_Å": 2.5, "bonded": "C to 1 Rh (×5); O to 2 Rh"}, "top": {"eV_against_the_top_on_the_structures_mesh": 0.0, "parting_C1–H2_Å": 1.62, "forming_H2–O13_Å": 1.1, "bonded": "C to 1 Rh (×5); C to 2 Rh; O to 2 Rh"}, "after": {"eV_against_the_top_on_the_structures_mesh": -0.92, "parting_C1–H2_Å": 3.83, "forming_H2–O13_Å": 0.98, "bonded": "C to 3 Rh; C to 1 Rh (×5); O to 2 Rh"}}, "at_the_top": {"bonds_to_the_slab_Å": {"C1–Rh(s)": [2.02], "C4–Rh(s)": [2.53], "C5–Rh(s)": [2.12], "C7–Rh(s)": [2.18], "C9–Rh(s)": [2.46, 2.53], "C11–Rh(s)": [2.11], "O13–Rh(s)": [2.01, 2.03]}, "own_bonds_Å": {"C1–C4": 1.43, "C4–C5": 1.47, "C5–C7": 1.48, "C7–C9": 1.45, "C4–C11": 1.48, "C9–C11": 1.44}, "bader_charge_e": -0.84, "bader_charges_e": {"C1": -0.27, "C4": -0.05, "C5": -0.1, "C7": -0.09, "C9": -0.1, "C11": -0.11, "O13": -0.92}, "work_function_eV": {"clean": 5.15, "with_it": 4.63}, "d_band_centre_of_the_bonded_atoms_when_clean_eV": -1.68, "largest_move_of_a_slab_atom_Å": 0.13, "wavenumbers_cm-1": "643i 68 133 146 248 286 312 361 376 421 481 578 590 613 645 738 744 766 803 847 865 933 952 978 997 1023 1105 1146 1167 1237 1247 1302 1325 1366 2951 3053 3066 3067 3124", "structure_Å": "C1 0.00 0.00 1.28; H2 -1.02 -1.26 1.22; H3 0.82 -0.43 1.88; C4 -0.37 1.36 1.56; C5 -1.69 1.99 1.41; H6 -2.60 1.41 1.60; C7 -1.57 3.41 1.83; H8 -2.38 3.93 2.33; C9 -0.17 3.65 2.14; H10 0.21 4.53 2.65; C11 0.56 2.41 2.01; H12 1.49 2.19 2.53; O13 -1.65 -2.16 1.26; Rh(s) 0.57 0.44 -0.61; Rh(s) -1.55 2.18 -0.69; Rh(s) -1.23 4.68 0.08; Rh(s) 0.98 3.04 0.04; Rh(s) -3.27 -2.05 0.07; Rh(s) -1.15 -3.74 0.09"}}, "run_times": ["a search for a fragment's poses with the learned potential PET-MAD (84 atoms): 465 s on 16 vCPUs (Intel Xeon).", "a search for a step's saddles with the learned potential PET-MAD (85 atoms): 1,146 s on 16 vCPUs (AMD EPYC).", "rev-vdW-DF2 search for a saddle and its ends in our DFT code, with the learned potential PET-MAD choosing the steps (85 atoms): 865 s on 16 vCPUs (AMD EPYC).", "rev-vdW-DF2 relaxation of a slab in our DFT code (72 atoms): 34 s on 16 vCPUs (AMD EPYC).", "rev-vdW-DF2 single point on a slab in our DFT code, with a search for lower electronic states, 3 runs (72 to 85 atoms): 25 to 483 s each on 16 vCPUs (AMD EPYC).", "r²SCAN+rVV10 single point on a slab in our DFT code, with a search for lower electronic states, 2 runs (72 to 85 atoms): 122 to 209 s each on 16 vCPUs (AMD EPYC).", "optB88-vdW single point on a slab in our DFT code, with a search for lower electronic states, 2 runs (72 to 85 atoms): 38 to 73 s each on 16 vCPUs (AMD EPYC, Intel Xeon).", "RPBE single point on a slab in our DFT code, with a search for lower electronic states, 2 runs (72 to 85 atoms): 29 to 159 s each on 16 vCPUs (AMD EPYC, Intel Xeon).", "searches for saddles and their ends with a learned potential, and not DFT (85 atoms): 19 s on one shared H100.", "rev-vdW-DF2 force constants of an adsorbate by finite differences in our DFT code, 3 runs (85 atoms): 408 to 1,001 s each on 16 vCPUs (AMD EPYC)."]}